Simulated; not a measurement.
{"formula": "Nb2Ni12P7", "space_group": "P-6", "property": "relaxed structure and formation energy", "method": {"name": "r²SCAN", "program": "dft", "known_error": "On compounds other than oxides and halides in our tests, it missed measured formation enthalpies by 0.06 eV per atom and volumes by 1.6% on average. Its competing phases and elements may have used any of our builds. Put on one zero, their energies agreed within 0.13 meV per atom in nine of ten, but about one magnetic run in fifty ended in another state."}, "notes": ["A learned potential took the relaxation's first steps, and DFT finished it. No distortion of lower symmetry was looked for, except any that an order of spins or orbitals brings, so the crystal may be unstable against one.", "The hull is built from a list of measured and predicted phases of these elements, in the same method. Most of those were relaxed by a learned potential and then loosely by DFT, which in a few left the potential's cell as it was.", "In our tests the cohesive energies of 22 transition metals missed by 0.4 eV per atom on average, and a compound carries its elements' errors in proportion.", "The states at the Fermi level are averaged over about 0.1 eV.", "A label such as Nb1 counts that element's sites, in the structure's order.", "The formation energy is relative to bcc Nb, ferromagnetic fcc Ni and black P (measured enthalpies usually start from red P or else from white P, which lies higher).", "Our list of phases has no other structure of this formula, so none was compared."], "structure": {"cell": {"a": 8.943, "c": 3.465}, "sites": [["Nb", "1a", 0, 0, 0], ["Nb", "1d", "1/3", "2/3", 0.5], ["Ni", "3j", 0.0915, 0.3865, 0], ["Ni", "3j", 0.3908, 0.2243, 0], ["Ni", "3k", 0.06, 0.7669, 0.5], ["Ni", "3k", 0.5325, 0.1165, 0.5], ["P", "1e", "2/3", "1/3", 0], ["P", "3j", 0.0903, 0.6266, 0], ["P", "3k", 0.2477, 0.0463, 0.5]], "relaxed_in": "r²SCAN", "before_relaxation": {"source": "a guess, made by putting other elements into another crystal's structure, and relaxing or resizing it with learned potentials", "space_group": "P-6", "cell": {"a": 8.928, "c": 3.481}, "sites": [["Nb", "1a", 0, 0, 0], ["Nb", "1d", "1/3", "2/3", 0.5], ["Ni", "3j", 0.0951, 0.3902, 0], ["Ni", "3j", 0.3898, 0.2198, 0], ["Ni", "3k", 0.0582, 0.7679, 0.5], ["Ni", "3k", 0.5353, 0.1142, 0.5], ["P", "1e", "2/3", "1/3", 0], ["P", "3j", 0.0876, 0.6273, 0], ["P", "3k", 0.2506, 0.0455, 0.5]]}}, "values": {"formation_energy_eV_per_atom": -0.646, "energy_above_hull_meV_per_atom": 0, "cohesive_energy_eV_per_atom": 5.05, "band_gap_eV": 0.0, "states_at_fermi_level_per_eV_per_atom": 0.24, "unenhanced_sommerfeld_coefficient_mJ_per_K2_per_mol_of_atoms": 0.56, "density_g_per_cm3": 7.66, "volume_Å3_per_atom": 11.43, "magnetic_order": "none", "dimensions_of_bonding": 3, "is_polar": false, "nearest_neighbours_Å": {"Ni–P": 2.15, "Nb–P": 2.66}, "neighbours": {"Nb1": "6 P at 2.68 Å, 12 Ni (6 at 2.96, 3 at 3.04 and 3 at 3.13 Å) and 2 Nb at 3.46 Å [NbP₆ trigonal prism]", "Nb2": "6 P at 2.66 Å, 9 Ni (6 at 2.92 and 3 at 2.99 Å) and 2 Nb at 3.46 Å [NbP₆ trigonal prism]", "Ni1 and Ni3": "4 P at 2.15 to 2.28 Å, 5 Ni at 2.50 to 2.72 Å and 3 Nb at 2.92 to 3.13 Å [NiP₄ tetrahedron, angles 99 to 117°]", "Ni2": "4 P (1 at 2.15, 1 at 2.22 and 2 at 2.27 Å), 7 Ni at 2.50 to 2.64 Å and 1 Nb at 3.04 Å [NiP₄ tetrahedron, angles 100 to 116°]", "Ni4": "5 P (1 at 2.30, 2 at 2.42 and 2 at 2.55 Å) and 9 Ni at 2.60 to 2.94 Å", "P1": "9 Ni (3 at 2.15 and 6 at 2.42 Å) [PNi₉ tricapped trigonal prism]", "P2": "7 Ni (5 at 2.15 to 2.26 and 2 at 2.55 Å) and 2 Nb at 2.66 Å", "P3": "7 Ni at 2.21 to 2.30 Å and 2 Nb at 2.68 Å"}, "lowest_mixture_of_other_formulas": [{"formula": "Ni2P", "space_group": "Fm-3m", "share_of_atoms": 0.714, "formation_energy_eV_per_atom": -0.524, "structure_is_from": "Alexandria"}, {"formula": "NbNiP", "space_group": "Pnma", "share_of_atoms": 0.286, "formation_energy_eV_per_atom": -0.912, "structure_is_from": "the Materials Project"}], "energy_above_that_mixture_meV_per_atom": -11}, "notes_on_the_results": {"notes": ["Through its 6 P, each Nb shares faces with 2 Nb, edges with 12 Ni, and corners with 18 Ni. Through their 4 P, Ni1 and Ni3 each share edges with 3 Nb and 5 Ni, and corners with 2 Nb and 14 Ni (Ni–P–Ni 99 to 140°). Through its 4 P, Ni2 shares edges with 1 Nb and 7 Ni, and corners with 4 Nb and 12 Ni (Ni–P–Ni 100 to 140°). Through its 5 P, Ni4 shares edges with 1 Nb and 11 Ni, and corners with 4 Nb and 12 Ni (Ni–P–Ni 109 to 139°).", "The Ni₂P in the mixture lies 33 meV per atom below a measured form, which is in space group P-62m (COD 1537576).", "The relaxed crystal is itself among the listed phases, one built by analogy with a form of Nb₂Co₁₂P₇.", "No lower state came from starting with parallel or opposed spins."]}, "run_times": {"relaxation_and_ground_state": ["The learned potential PET-OMat, first guess at the structure, which DFT may not use (21 atoms): 12 s on 4 vCPUs (AMD EPYC).", "r²SCAN single point, 2 runs (21 atoms): 24 s (160 k-points, light settings) and 58 s (63 k-points, spin-polarised) on 4 vCPUs (Intel Xeon).", "r²SCAN single point, 7 runs: from 12 s (21 atoms, 160 k-points, spin-polarised, light settings) to 3.1 min (42 atoms, 80 k-points, spin-polarised, light settings) on 16 vCPUs, summing to 5.0 min.", "r²SCAN relaxation (21 atoms, 275 k-points, 5 steps): 16 s on 16 vCPUs (AMD EPYC).", "r²SCAN single point with band energies (21 atoms, 275 k-points, bands at 144 k-points): 27 s on 16 vCPUs (AMD EPYC).", "Together these used 98 vCPU-minutes."]}}